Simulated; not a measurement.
{"formula": "La2CoC4", "space_group": "Ibam", "property": "electric field gradients and quadrupole couplings", "method": {"name": "r²SCAN", "program": "dft", "known_error": "In our tests on 74 crystals, none a known magnet or with a U, 83 quadrupole couplings lay typically 10% from the measured ones, but small ones can be far off, and in four salts with nearly degenerate d orbitals Fe's Mössbauer splittings were mostly 1.6 to 3 times too large."}, "notes": ["The gradients are for atoms at rest. Vzz is the tensor's principal value of largest size. A coupling is the size of eQVzz/h, for the isotope's tabulated quadrupole moment Q (Stone, IAEA, INDC(NDS)-0833, 2021). A site's number counts its element's sites in the structure's order.", "The gradients are those of the magnetic state, whose order, uneven filling of the orbitals or slight distortion can give a site a gradient or an asymmetry that the structure's symmetry forbids. Where it makes a site's atoms differ, the largest is given. An NQR line leaves out the hyperfine field of that order, which would split it.", "The remaining notes are on the crystal's structure and ground state.", "r²SCAN puts the magnetic metals Cr, Fe and Co too low in energy beside many of their compounds, so one that has been made can seem unstable, most of all where that element is among its competing phases.", "r²SCAN can give a metal moments that are too large, or that the real one lacks, and can choose the wrong order."], "caution": "Some of these results are doubtful; see the notes after them.", "values": {"sites": {"La": {"Vzz_1e21_V_per_m2": 3.1, "asymmetry": 0.22, "isotope": "139La", "quadrupole_coupling_size_MHz": 15.5, "highest_NQR_line_MHz": 3.3}, "Co": {"Vzz_1e21_V_per_m2": -4.91, "asymmetry": 0.4, "Vzz_axis": "along a", "isotope": "59Co", "quadrupole_coupling_size_MHz": 49.9, "highest_NQR_line_MHz": 10.5}, "C1": {"Vzz_1e21_V_per_m2": -3.91, "asymmetry": 0.3}, "C2": {"Vzz_1e21_V_per_m2": -3.04, "asymmetry": 0.19}}}, "structure": {"cell": {"a": 7.513, "b": 10.634, "c": 5.299}, "sites": [["La", "8j", 0.1724, 0.356, 0], ["Co", "4a", 0, 0, 0.25], ["C", "8j", 0.1612, 0.0775, 0], ["C", "8j", 0.1698, 0.6191, 0]], "relaxed_in": "r²SCAN", "starting_structure": "a calculated one from the Alexandria database"}, "ground_state": {"method": "r²SCAN", "program": "dft", "energy_above_hull_meV_per_atom": 73, "magnetic_order": "ferromagnetic"}, "notes_on_the_results": {"notes": ["By Löwdin's projections, Co's d orbitals hold 7.74 electrons, and dxy + dx²−y² − (dxz + dyz)/2 − dz² is −0.06, with z along the axis of Vzz. These counts move charge from anions to cations, so they compare only between sites with like neighbours, and to about 0.03 electron. A positive imbalance makes Vzz more positive, but uneven p orbitals, which aren't counted, often outweigh it.", "At La, C1 and C2, a coarser mesh of k-points may change the gradient by up to a quarter, or by 0.04 × 10²¹ V/m² where it is small."]}, "run_times": {"this_property": ["r²SCAN single point with electric field gradients, 2 runs (14 atoms, spin-polarised): 37 s (576 k-points) and 56 s (864 k-points) on 16 vCPUs (AMD EPYC).", "r²SCAN single point (14 atoms, 640 k-points, spin-polarised): 54 s on 16 vCPUs (AMD EPYC).", "Together these used 39 vCPU-minutes."]}}